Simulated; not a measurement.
{"formula": "Ba2SrIn", "space_group": "P4mm", "property": "orbital make-up of the electronic states", "method": {"name": "r²SCAN, with Löwdin's projections of the states", "program": "our DFT code", "known_error": "In our tests on 61 crystals, our DFT code and VASP agreed within 0.05 eV on a centre and 1 point on a share nine times in ten, but another choice of orbitals often changes a share by 10 to 60% of itself, and typically moves a centre by 0.1 eV, or by 0.3 for an early metal's d and 0.7 for a metal's p."}, "notes": ["Our DFT code projects the states on free atoms' orbitals, made orthogonal by Löwdin's method, and our own script averages over energy, so counts and shares are approximate.", "A shell's centre is the mean energy of the middle 80% of its filled states, over all its element's atoms, and its marks are the means around their 10% and 90% points. Its count includes its share of the bonds, so a formally empty shell has one too.", "Energies are from the Fermi level, and states are counted down to −17 eV. A shell may have gaps between its marks, so its centre is a mean and needn't be a level. Weight in a distant band can pull a mark far out, and the centre too.", "Densities of states are of both spins, and are converged to about 5%, except beside narrow peaks and in dips. Those at the Fermi level are averaged over about 0.1 eV, so beside a steep edge they take in its tail.", "The rest of the states lies in shells that aren't named, such as most elements' outer s, or in no orbital, as between the atoms. Most metals' empty p shells aren't projected on, so their neighbours' counts and shares take in part of that weight.", "The empty d shells of Ba and Sr are projected on for the shares, and not for the counts.", "The d shells of Ba and Sr are wide enough to take in part of the neighbours' states, so their weight at the Fermi level can be too high.", "These states are calculated without spin–orbit coupling, which would split Ba 5p and In 5p."], "caution": "The crystal's structure or ground state is in some doubt; see the notes after the results.", "values": {"filled_shells": {"Ba 5p": {"electrons_per_atom": 6.0, "centre_eV": -14.64, "lower_mark_eV": -15.0, "upper_mark_eV": -14.3}, "In 5s": {"electrons_per_atom": 1.7, "centre_eV": -5.07, "lower_mark_eV": -5.9, "upper_mark_eV": -2.8}, "In 5p": {"electrons_per_atom": 3.0, "centre_eV": -1.04, "lower_mark_eV": -2.7, "upper_mark_eV": -0.3}}, "states_at_the_fermi_level_per_eV_per_atom": 0.37, "mean_states_per_eV_per_atom_in_ranges_from_the_fermi_level": {"−1.5 to 0 eV": 0.91, "−0.3 to 0 eV": 0.61, "0 to 0.3 eV": 0.56, "0 to 1.5 eV": 1.23}, "shares_at_the_fermi_level_percent": {"Ba 5d": 40, "In 5p": 30, "Sr 4d": 16, "In 5s": 2, "the rest": 12}, "states_at_the_fermi_level_per_eV_per_atom_of_its_element": {"Ba 5d": 0.3, "Sr 4d": 0.24, "In 5s": 0.028, "In 5p": 0.44}}, "structure": {"cell": {"a": 4.172, "c": 11.472}, "sites": [["Ba", "1a", 0, 0, 0], ["Ba", "1b", 0.5, 0.5, 0.3355], ["Sr", "1a", 0, 0, 0.6457], ["In", "1b", 0.5, 0.5, 0.8088]], "relaxed_in": "r²SCAN", "starting_structure": "a calculated one from the Alexandria database"}, "ground_state": {"method": "r²SCAN", "program": "our DFT code", "energy_above_hull_meV_per_atom": 49, "magnetic_order": "antiferromagnetic"}, "notes_on_the_results": {"notes": ["Within 1.5 eV of the Fermi level the density of states, per eV and atom and averaged over about 0.1 eV, is highest (1.77) at the upper end of that range. Within 1.5 eV of the Fermi level it is lowest (0.37) at the Fermi level.", "The remaining notes are on the crystal's structure and ground state.", "Only some starts reach its moments, and DFT often gives such a metal moments that the real one lacks, so this one's may not be real.", "Against the structure on which the magnetic orders were first compared, the lowest one's relaxation strains the crystal by up to 2.8%."]}, "run_times": {"this_property": ["Our DFT code, r²SCAN single point with density of states, 2 runs (8 atoms, 243 k-points, 768-point k-mesh for the density of states, spin-polarised): 82 s to 1.9 min each on 16 vCPUs (Intel Xeon).", "Of these, the runs added for the analysis of the shells (methods run: r²SCAN) used 30 vCPU-minutes.", "Of these, the runs added for the analysis of the Fermi level (methods run: r²SCAN) used 22 vCPU-minutes.", "A calculation may also rest on runs that weren't added for it."]}}